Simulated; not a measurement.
{"formula": "TiV3O8", "space_group": "P1", "property": "phonon spectrum", "method": {"name": "harmonic phonons by finite displacements in r²SCAN+U", "program": "The DFT code for the forces and phonopy 4.13 for the dynamical matrices, with our own scripts for the force constants, their interpolation and the sums", "known_error": "In our tests of r²SCAN on magnetic insulators, mostly with a U, the highest optical frequency at Γ, without any longitudinal shift, was typically 1% from the measured one and at worst 35% (17 crystals), and the entropy, which lacks the spins' part, up to 22% too low (4). Those tests had phonopy's usual interpolation, and not this one, which hasn't been tested against measurement. It's least sure for the softest sound waves, which it can make too stiff or too soft, and so for the displacements, above all in layers, chains or molecules."}, "notes": ["The force constants are from frozen waves at 8 distinct wavevectors, on a superlattice that is at least 7 Å across.", "The LO–TO splitting is from Born charges and ε∞ found by perturbation theory with PBEsol+U, on the crystal as relaxed in PBEsol+U, with a U of 2.4 eV on V, so the longitudinal modes and the highest frequency are less sure than the rest.", "The optical frequencies at Γ are without the shift of the longitudinal modes.", "On a superlattice under 10 Å across the displacements may be off by 5% or more, since it has few of the long waves on which they rest.", "The sums over the modes are given whether or not the crystal survives to each temperature, and leave out anharmonicity, thermal expansion and the spins' part.", "An instability between the calculated wavevectors could be missed, as could a weak one to a uniform strain.", "The Debye temperature is that of a Debye spectrum with the same mean frequency, and can lie far from the usual one, which rests on the sound waves.", "Wavevectors q are in the reciprocal axes of the conventional cell.", "The remaining notes are on the crystal's structure and ground state.", "r²SCAN+U can choose the wrong magnetic order, or give one to a crystal that really has none.", "A U can give moments to a compound with one d electron that really has none, as it does the metal SrVO₃, and VO₂, whose ions really pair.", "With a U, an order of the d orbitals can distort a crystal far more than it really does."], "caution": "Some of these results are doubtful; see the notes after them.", "structure": {"cell": {"a": 3.714, "b": 6.357, "c": 6.435, "alpha": 106.58, "beta": 90.34, "gamma": 106.38}, "sites": [["Ti", "1a", 0, 0, 0], ["V", "1a", 0.6229, 0.2362, 0.4536], ["V", "1a", 0.6591, 0.4167, 0.0373], ["V", "1a", 0.9659, 0.826, 0.4168], ["O", "1a", 0.0811, 0.1506, 0.379], ["O", "1a", 0.177, 0.3559, 0.0197], ["O", "1a", 0.459, 0.8956, 0.4206], ["O", "1a", 0.5468, 0.0936, 0.0658], ["O", "1a", 0.6798, 0.35, 0.7205], ["O", "1a", 0.7619, 0.5063, 0.3513], ["O", "1a", 0.8705, 0.7329, 0.0925], ["O", "1a", 0.9458, 0.8861, 0.72]], "relaxed_in": "r²SCAN+U (U = 1.4 eV on Ti and 1 eV on V)", "starting_structure": "a calculated one from the Materials Project"}, "values": {"has_imaginary_modes": false, "highest_frequency_cm-1": 953, "optical_frequencies_at_gamma_cm-1": [149, 164, 174, 193, 203, 209, 247, 258, 262, 270, 284, 297, 309, 326, 334, 355, 357, 390, 411, 445, 448, 465, 475, 500, 514, 527, 577, 640, 659, 678, 720, 851, 892], "highest_longitudinal_frequency_at_gamma_cm-1": 946, "frequencies_at_zone_boundary_cm-1": {"q = (0, 0, 1/2)": [70, 81, 128, 151, 173, 182, 187, 193, 214, 242, 245, 269, 278, 284, 291, 313, 319, 331, 348, 389, 399, 417, 444, 450, 469, 474, 502, 521, 575, 599, 632, 660, 679, 734, 860, 953], "q = (0, 1/2, 0)": [75, 106, 118, 140, 184, 188, 199, 204, 225, 254, 266, 268, 270, 283, 290, 307, 317, 327, 337, 356, 395, 426, 445, 455, 470, 500, 515, 530, 571, 588, 647, 673, 699, 743, 880, 894], "q = (0, 1/2, 1/2)": [99, 115, 123, 166, 177, 187, 201, 229, 234, 249, 256, 272, 281, 290, 292, 303, 314, 331, 332, 358, 371, 410, 440, 451, 463, 489, 520, 549, 570, 596, 630, 668, 696, 752, 867, 922], "q = (1/2, 1/2, 0)": [125, 132, 142, 163, 179, 202, 207, 224, 237, 251, 286, 292, 306, 330, 336, 343, 352, 362, 373, 380, 394, 415, 433, 449, 458, 474, 489, 510, 613, 652, 660, 682, 788, 826, 864, 906], "q = (1/2, 1/2, 1/2)": [127, 148, 151, 175, 181, 184, 225, 236, 246, 259, 281, 295, 319, 325, 330, 339, 359, 360, 368, 377, 396, 400, 434, 458, 470, 473, 481, 515, 610, 649, 668, 679, 763, 832, 872, 912], "q = (1/2, 0, 1/2)": [128, 142, 151, 184, 192, 196, 228, 233, 242, 264, 272, 294, 316, 331, 341, 350, 355, 360, 369, 382, 387, 404, 430, 450, 457, 475, 482, 520, 611, 643, 661, 698, 786, 820, 872, 916], "q = (1/2, 0, 0)": [131, 132, 148, 158, 177, 209, 221, 236, 241, 254, 278, 288, 314, 319, 336, 344, 354, 356, 377, 389, 403, 419, 424, 441, 458, 472, 494, 508, 616, 643, 663, 698, 785, 847, 862, 901]}, "dispersion_cm-1": {"(ζ, 0, 0)": {"ζ = 0": [0, 0, 0, 150, 164, 174, 193, 208, 211, 247, 260, 263, 281, 285, 297, 316, 326, 342, 355, 358, 395, 412, 445, 450, 475, 483, 500, 521, 574, 615, 646, 675, 717, 824, 853, 892], "ζ = 1/4*": [88, 100, 151, 176, 179, 196, 204, 228, 241, 246, 256, 272, 292, 314, 327, 332, 336, 347, 365, 378, 404, 409, 428, 444, 460, 470, 493, 511, 607, 630, 654, 685, 751, 837, 856, 890], "ζ = 1/2": [131, 132, 148, 158, 177, 209, 221, 236, 241, 254, 278, 288, 314, 319, 336, 344, 354, 356, 377, 389, 403, 419, 424, 441, 458, 472, 494, 508, 616, 643, 663, 698, 785, 847, 862, 901]}, "(0, ζ, 0)": {"ζ = 0": [0, 0, 0, 150, 164, 174, 193, 208, 213, 247, 261, 263, 275, 285, 298, 317, 328, 334, 357, 364, 407, 411, 447, 459, 475, 500, 512, 525, 558, 578, 653, 663, 699, 741, 870, 894], "ζ = 1/4*": [50, 55, 115, 148, 153, 180, 194, 208, 226, 250, 260, 266, 273, 286, 295, 311, 320, 325, 354, 374, 385, 430, 443, 451, 475, 500, 513, 527, 568, 581, 649, 669, 699, 742, 875, 894], "ζ = 1/2": [75, 106, 118, 140, 184, 188, 199, 204, 225, 254, 266, 268, 270, 283, 290, 307, 317, 327, 337, 356, 395, 426, 445, 455, 470, 500, 515, 530, 571, 588, 647, 673, 699, 743, 880, 894]}, "(0, 0, ζ)": {"ζ = 0": [0, 0, 0, 149, 164, 174, 193, 204, 209, 248, 258, 262, 271, 286, 306, 309, 334, 346, 357, 370, 391, 412, 445, 453, 469, 486, 513, 524, 570, 590, 644, 659, 678, 724, 875, 946], "ζ = 1/4*": [46, 51, 108, 142, 164, 184, 188, 197, 211, 244, 256, 261, 277, 284, 302, 310, 319, 338, 360, 383, 392, 418, 437, 453, 470, 482, 506, 522, 574, 595, 637, 660, 679, 729, 867, 950], "ζ = 1/2": [70, 81, 128, 151, 173, 182, 187, 193, 214, 242, 245, 269, 278, 284, 291, 313, 319, 331, 348, 389, 399, 417, 444, 450, 469, 474, 502, 521, 575, 599, 632, 660, 679, 734, 860, 953]}}, "density_of_states": {"bin_width_cm-1": 50, "percent_of_modes": [0, 1, 5, 10, 9, 10, 12, 10, 8, 8, 4, 2, 5, 5, 2, 2, 1, 3, 2, 0]}, "mean_frequency_cm-1": 404, "mean_frequency_by_element_cm-1": {"Ti": 338, "V": 327, "O": 441}, "debye_temperature_of_the_mean_frequency_K": 774, "widest_gap_cm-1": 10, "branch_groups": [{"branches": 35, "range_cm-1": [0, 880], "kinetic_energy_percent": {"O": 66, "V": 25}}, {"branches": 1, "range_cm-1": [890, 953], "kinetic_energy_percent": {"O": 81, "V": 16}}], "zero_point_energy_meV_per_atom": 75.1, "vibrational_free_energy_meV_per_atom": {"50 K": 75, "100 K": 74, "200 K": 68, "298 K": 55, "600 K": -20, "1000 K": -173}, "vibrational_entropy_J_per_K_mol_atoms": {"50 K": 0.5, "100 K": 2.8, "200 K": 9.6, "298 K": 16.0, "600 K": 30.5, "1000 K": 42.5}, "isochoric_heat_capacity_J_per_K_mol_atoms": {"50 K": 1.4, "100 K": 6.0, "200 K": 13.8, "298 K": 18.1, "600 K": 22.7, "1000 K": 24.1}, "isochoric_specific_heat_at_298_K_J_per_g_K": 0.661, "mean_on_site_force_constant_N_per_m": {"Ti": 409, "V": 413, "O": 227}, "rms_displacement_along_one_axis_at_298_K_Å": {"Ti": 0.061, "V": 0.061, "O": 0.082}, "rms_displacement_along_one_axis_at_0_K_Å": {"Ti": 0.037, "V": 0.037, "O": 0.056}, "rms_displacement_by_axis_at_298_K_Å": {"Ti": {"a": 0.059, "b": 0.062, "c": 0.061}, "V": {"a": 0.061, "b": 0.06, "c": 0.062}, "O": {"a": 0.084, "b": 0.081, "c": 0.08}}}, "ground_state": {"method": "r²SCAN+U", "program": "dft", "energy_above_hull_meV_per_atom": 22, "magnetic_order": "ferromagnetic", "kind_of_order_is_decided_in_this_method": false}, "notes_on_the_results": {"notes": ["For the interpolation, each force constant, apart from the dipoles' part, which is summed by Ewald's method, is shared among its pair's periodic images, with weights that fall as the seventh power of their distance, and the shares are then adjusted to meet Born and Huang's conditions of rotational invariance and zero stress. That leaves the modes at the superlattice's own wavevectors as they were calculated.", "The zone's boundary is listed only where a wave doubles the cell. The softest mode there has 49% of its kinetic energy on V, 35% on O and 16% on Ti, and moves the atoms mostly along b.", "The forces are those of its calculated ferromagnetic order at 0 K.", "Its d or f orbitals are ordered, and how its modes split depends on which of their states the search found.", "The dispersion's lines are in the reciprocal axes of the conventional cell, and run from Γ up to the wave that doubles the primitive cell. A point with * is interpolated, which is least sure for the lowest branches, and can make a real mode imaginary, or an imaginary one real. At ζ = 0 the longitudinal modes have their shift for that direction. On a superlattice under 10 Å across, a low mode with * can be off by half or more, as one was in our test of HfVGe.", "The remaining notes are on the crystal's structure and ground state.", "The crystal's relaxation began in space group Cm with 12 atoms in the primitive cell, and didn't keep that symmetry.", "The magnetic order is undecided, since the lowest states are too close to rank with confidence.", "The gap depends on the order: in r²SCAN+U and on the same k-points, another state, with opposed spins and no net moment, has a gap that is 0.24 eV wider."]}, "run_times": {"this_property": ["r²SCAN+U single point, 325 runs (spin-polarised): from 29 s (12 atoms, 576 k-points) to 2.8 min (24 atoms, 288 k-points) on 16 vCPUs, summing to 9.6 h.", "PBEsol+U single point, 4 runs (12 atoms, spin-polarised): from 7 s (45 k-points, light settings) to 20 s (72 k-points) on 4 vCPUs (AMD EPYC), summing to 52 s.", "PBEsol+U single point, 2 runs (12 atoms, spin-polarised): 19 s (300 k-points) and 27 s (360 k-points) on 16 vCPUs (AMD EPYC).", "PBEsol+U search for the lowest filling of the orbitals, 2 runs (12 atoms, 16 k-points, spin-polarised, light settings): 7 to 20 s each on 4 vCPUs (AMD EPYC).", "PBEsol+U relaxation (12 atoms, 128 k-points, spin-polarised, 8 steps): 29 s on 16 vCPUs (AMD EPYC).", "PBEsol+U single point with band energies, 3 runs (12 atoms, 300 k-points, spin-polarised): from 21 s (bands at 30 k-points) to 45 s (bands at 532 k-points) on 16 vCPUs (AMD EPYC), summing to 88 s.", "PBEsol+U DFPT permittivity and Born charges with their ground state (12 atoms, 180 k-points, further k-points of its own for the field's response, spin-polarised): 51 s on 16 vCPUs (AMD EPYC).", "phonopy, phonon spectrum and thermal properties from given force constants (12 atoms): 8 s on 4 vCPUs (AMD EPYC).", "phonopy, phonon spectrum and thermal properties from given force constants (12 atoms): 55 s on 1 vCPU (Intel Xeon).", "phonopy, phonon density of states from given force constants (12 atoms): 23 s on 1 vCPU (Intel Xeon).", "phonopy, phonon dispersion from given force constants (12 atoms): 1 s on 1 vCPU (Intel Xeon).", "Together these used 154 vCPU-hours."]}}